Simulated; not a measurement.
{"material": "amorphous SiO₂/largely crystalline HfO₂ with an oxide layer of 50% B and 50% Pa, at 3.6×10¹⁴ cations/cm²", "family": "thinner and thicker dipole layers between amorphous silica and largely crystalline hafnia", "design": {"dopant": "Pa", "codopant": "B", "share": 50, "cations": 4}, "added_cations_1e14_per_cm2": {"B": 1.81, "Pa": 1.81}, "method": "Learned potentials made this structure. NEP89 quenched the two films, and PET-MAD relaxed them, and then, with every mass set to 25 u, melted the middle of the stack at 5000 K, held it at 3200 K for 4.5 ps, cooled it to 1400 K in 9 ps and then to 100 K, and relaxed it. r²SCAN at 500 eV (PAW, Γ point, dipole correction) then relaxed it for up to 12 steps, towards 0.12 eV/Å. Atoms tagged 0 stayed where the potentials put them, and those tagged 2 moved as one body. The undoped stacks' and crystalline oxides' values were calculated beforehand in the DFT code, with the same PAW files. A threshold shift is the vacuum step of a blank, which is the same stack with a layer of HfO₂, less this stack's. The blank's layer has as many cations as this one. What HSE06 adds to the blank is taken from a blank with eight. No cell was tested for whether bonds still join the silica to the hafnia.", "check_against_measurements": "At this dose the method failed its check. With La, Al and Y, mean shifts from the blank were 0.165 V off, where predicting no shift gives 0.166, though the three came out in the measured order. From the stack with no layer, which wasn't the check's zero, they were 0.05 V off. The measured values were interpolated or scaled from other doses, and the other elements and quantities are unchecked at this one. No measured shift was compared for B. No measured shift was compared for Pa.", "limits": "There is no silicon channel, gate metal or fixed charge, and the layer was put at the interface by hand. The potentials have no explicit long-range electrostatics. PET-MAD's energies favour large dipoles more than r²SCAN's do, so it probably exaggerates differences between layers. The slab's free faces can set its gap. The melt's height is fixed by an assumed volume for each oxide, which the added thickness mostly repeats.", "note": "This is one small glass. Its step scatters from glass to glass by 0.6 to 1.2 V, depending on the layer, so only the mean of many is a prediction. A state's shares are as the DFT code divides it among the atoms, and another division would give other shares.", "zero_of_the_shifts": "The blank only adds HfO₂ to HfO₂, which should shift nothing, yet its vacuum step lies 0.21 ± 0.05 V from that of the stack with no layer, for an unknown cause. So the zero of these shifts is unsure by about that much, and those from the blank were mostly more negative than the measured ones.", "threshold_shift_of_all_cells_V": {"mean": -0.231, "standard_error": 0.065, "cells": 126, "mean_from_the_stack_with_no_layer": -0.014}, "r2SCAN": {"vacuum_step_hafnia_less_silica_eV": -1.749, "slab_gap_eV": 2.548, "highest_filled_state_shares": {"O": 0.95, "Si": 0.0, "Hf": 0.04, "Pa": 0.0, "B": 0.0}, "lowest_empty_state_shares": {"O": 0.11, "Si": 0.0, "Hf": 0.02, "Pa": 0.88, "B": 0.0}, "threshold_shift_V": 0.302, "largest_force_left_eV_per_angstrom": 0.083, "dopants": {"B": {"effective_coordination_number": 2.96, "oxygen_bond_angstrom": 1.36, "share_of_its_oxygens_on_Si": 0.5, "share_of_its_oxygens_on_Hf": 0.5}, "Pa": {"effective_coordination_number": 4.53, "oxygen_bond_angstrom": 2.118, "share_of_its_oxygens_on_Si": 0.36, "share_of_its_oxygens_on_Hf": 0.73}}, "Si_O_Si_bridges": 43, "oxygens_on_one_Si": 10, "O_O_bonds": 0}, "structure_from_the_learned_potentials": {"cell_angstrom": [10.5, 10.5, 28.0], "elements": "O Si O O O O Si O O O Si O O Si O O Si Si Si O O Si O O O Si Si O Si O O O Si O O Si Si O O Si O Si O Si O O O O Si Si O O Si O O Si O O Si O O O O O O O Si O O O Si O O O Hf O O O O O Hf O O Hf O O Hf O O O Hf O O O Hf O O O Hf O Hf O O O O O O O O O O O Hf O O Hf Hf Hf O O Hf O O Hf Hf Hf Hf Hf Hf Hf O O O Hf Hf Hf O O O O O O Hf O O Pa B O O B Pa O O O O O", "tags": "010010001011001101110100101100110100100110001000000100100001011101101111112212221112112212212112212111222112122222112122222121222111111121111212111111111111", "positions_angstrom": [[7.891, 5.193, 6.407], [9.318, 1.97, 10.634], [6.822, 0.282, 8.136], [1.609, 0.13, 8.087], [1.867, 1.981, 10.268], [0.536, 1.276, 5.965], [8.693, 3.921, 7.071], [8.406, 7.182, 8.108], [4.107, 7.033, 15.136], [0.491, 7.145, 8.0], [8.817, 4.76, 10.145], [7.867, 1.803, 9.921], [2.058, 3.404, 5.457], [9.74, 7.282, 9.046], [9.751, 6.073, 10.115], [6.994, 8.714, 9.913], [4.563, 2.6, 8.345], [2.246, 7.505, 11.756], [3.053, 6.084, 14.362], [7.324, 5.139, 10.581], [5.439, 8.671, 7.84], [9.826, 8.236, 11.679], [3.94, 5.146, 5.318], [1.858, 6.798, 5.727], [2.352, 4.75, 9.517], [4.308, 0.776, 6.016], [5.841, 5.562, 11.057], [0.637, 7.325, 11.974], [6.03, 9.64, 8.99], [7.02, 7.79, 5.934], [3.95, 0.404, 12.43], [5.936, 1.732, 12.008], [7.302, 1.797, 8.402], [9.88, 8.576, 10.059], [4.41, 7.724, 5.572], [0.564, 7.515, 6.404], [6.879, 8.256, 11.472], [9.622, 7.086, 5.776], [4.414, 2.258, 5.268], [2.659, 3.403, 10.369], [9.541, 1.278, 12.045], [1.221, 1.483, 8.889], [6.127, 2.892, 8.443], [3.434, 6.524, 6.054], [3.358, 4.486, 14.582], [3.928, 3.719, 7.391], [5.436, 10.142, 5.659], [4.317, 1.161, 7.608], [8.194, 6.815, 6.527], [3.628, 3.622, 5.802], [8.135, 2.38, 7.118], [1.507, 6.407, 14.842], [0.884, 2.815, 6.386], [3.536, 6.479, 7.664], [10.183, 1.37, 9.362], [1.424, 10.497, 6.465], [8.848, 4.271, 8.631], [2.868, 0.084, 5.729], [5.616, 8.594, 6.223], [9.528, 3.571, 10.96], [0.703, 9.109, 6.146], [5.82, 7.071, 11.648], [2.679, 3.687, 11.934], [5.083, 10.404, 10.081], [10.112, 3.799, 6.297], [4.097, 2.813, 9.863], [3.352, 6.033, 9.246], [1.507, 2.741, 7.902], [3.013, 6.523, 12.784], [8.313, 7.64, 11.951], [5.399, 0.266, 11.655], [2.747, 7.204, 10.223], [4.472, 8.039, 18.05], [7.0, 8.263, 14.667], [10.149, 0.625, 21.203], [8.402, 10.009, 20.916], [3.866, 9.782, 16.308], [6.65, 9.687, 22.728], [8.4, 7.285, 20.724], [8.397, 2.035, 20.716], [0.359, 2.297, 16.914], [0.62, 9.658, 15.045], [4.822, 5.589, 9.788], [4.898, 8.539, 22.305], [1.899, 3.786, 17.253], [9.635, 6.814, 15.247], [1.398, 8.541, 22.308], [1.398, 4.762, 20.918], [5.43, 4.584, 12.258], [4.898, 10.01, 20.913], [8.398, 3.286, 22.302], [4.772, 2.053, 17.633], [8.399, 4.76, 20.916], [2.98, 6.048, 19.064], [8.824, 6.649, 17.39], [3.15, 1.994, 22.672], [3.153, 7.245, 22.681], [4.758, 2.27, 14.86], [6.649, 5.874, 21.207], [4.643, 4.707, 17.098], [10.386, 0.757, 13.778], [6.622, 6.995, 17.11], [4.896, 4.762, 20.917], [6.645, 7.246, 22.676], [6.648, 1.994, 22.67], [8.885, 8.626, 16.96], [1.515, 8.381, 17.71], [4.895, 7.286, 20.721], [10.27, 3.477, 18.671], [4.896, 2.036, 20.716], [10.145, 1.993, 22.675], [1.398, 10.011, 20.915], [3.148, 0.625, 21.201], [1.395, 7.288, 20.726], [8.256, 4.747, 17.082], [8.277, 0.06, 17.206], [8.4, 8.538, 22.307], [8.884, 8.691, 14.728], [3.147, 9.687, 22.728], [1.395, 2.038, 20.718], [4.897, 3.286, 22.302], [10.15, 9.685, 22.732], [10.146, 7.243, 22.684], [2.771, 8.324, 19.077], [10.148, 5.876, 21.21], [1.163, 5.057, 18.527], [1.397, 3.289, 22.304], [6.65, 0.623, 21.2], [3.147, 5.877, 21.209], [5.447, 8.3, 15.929], [3.197, 10.309, 19.042], [8.544, 2.091, 17.264], [6.822, 0.522, 18.974], [1.804, 10.024, 16.524], [4.989, 0.213, 18.011], [5.157, 6.103, 18.25], [6.648, 4.435, 22.73], [6.751, 5.316, 19.176], [0.036, 0.424, 17.561], [9.919, 6.046, 19.093], [2.197, 1.508, 16.398], [10.148, 4.434, 22.732], [3.687, 3.115, 16.365], [3.146, 4.435, 22.732], [10.437, 2.304, 15.019], [8.07, 3.527, 18.664], [0.406, 6.37, 15.584], [1.751, 0.641, 13.053], [8.686, 0.132, 15.189], [2.682, 10.339, 12.521], [4.365, 2.92, 13.003], [6.332, 9.576, 12.252], [6.4, 9.992, 16.702], [2.544, 9.065, 12.063], [9.757, 9.316, 12.903], [0.362, 5.937, 16.887]]}, "structure_after_r2SCAN": {"cell_angstrom": [10.5, 10.5, 28.0], "elements": "O Si O O O O Si O O O Si O O Si O O Si Si Si O O Si O O O Si Si O Si O O O Si O O Si Si O O Si O Si O Si O O O O Si Si O O Si O O Si O O Si O O O O O O O Si O O O Si O O O Hf O O O O O Hf O O Hf O O Hf O O O Hf O O O Hf O O O Hf O Hf O O O O O O O O O O O Hf O O Hf Hf Hf O O Hf O O Hf Hf Hf Hf Hf Hf Hf O O O Hf Hf Hf O O O O O O Hf O O Pa B O O B Pa O O O O O", "tags": "010010001011001101110100101100110100100110001000000100100001011101101111112212221112112212212112212111222112122222112122222121222111111121111212111111111111", "positions_angstrom": [[7.891, 5.193, 6.407], [9.319, 1.964, 10.636], [6.822, 0.282, 8.136], [1.609, 0.13, 8.087], [1.868, 1.985, 10.264], [0.536, 1.276, 5.965], [8.693, 3.921, 7.071], [8.406, 7.182, 8.108], [4.243, 6.976, 15.069], [0.491, 7.145, 8.0], [8.846, 4.762, 10.138], [7.87, 1.802, 9.921], [2.058, 3.404, 5.457], [9.74, 7.282, 9.046], [9.785, 6.072, 10.117], [7.027, 8.732, 9.903], [4.563, 2.6, 8.345], [2.338, 7.492, 11.724], [3.199, 6.028, 14.281], [7.362, 5.18, 10.551], [5.439, 8.671, 7.84], [9.889, 8.218, 11.646], [3.94, 5.146, 5.318], [1.858, 6.798, 5.727], [2.388, 4.742, 9.552], [4.308, 0.776, 6.016], [5.881, 5.596, 11.012], [0.726, 7.343, 11.94], [6.03, 9.64, 8.99], [7.02, 7.79, 5.934], [4.01, 0.449, 12.414], [6.013, 1.722, 11.963], [7.302, 1.797, 8.402], [9.908, 8.584, 10.04], [4.41, 7.724, 5.572], [0.564, 7.515, 6.404], [6.933, 8.266, 11.458], [9.622, 7.086, 5.776], [4.414, 2.258, 5.268], [2.684, 3.384, 10.395], [9.556, 1.264, 12.047], [1.221, 1.483, 8.889], [6.127, 2.892, 8.443], [3.434, 6.524, 6.054], [3.56, 4.441, 14.52], [3.928, 3.719, 7.391], [5.436, 10.142, 5.659], [4.317, 1.161, 7.608], [8.194, 6.815, 6.527], [3.628, 3.622, 5.802], [8.135, 2.38, 7.118], [1.646, 6.305, 14.751], [0.884, 2.815, 6.386], [3.536, 6.479, 7.664], [10.185, 1.37, 9.367], [1.424, 10.497, 6.465], [8.848, 4.271, 8.631], [2.868, 0.084, 5.729], [5.616, 8.594, 6.223], [9.528, 3.565, 10.966], [0.703, 9.109, 6.146], [5.859, 7.093, 11.629], [2.767, 3.618, 11.967], [5.082, 10.381, 10.088], [10.112, 3.799, 6.297], [4.114, 2.794, 9.873], [3.377, 6.024, 9.233], [1.507, 2.741, 7.902], [3.119, 6.472, 12.708], [8.368, 7.638, 11.921], [5.453, 0.258, 11.642], [2.792, 7.217, 10.181], [4.721, 7.904, 17.997], [7.158, 8.162, 14.618], [10.428, 0.481, 21.146], [8.68, 9.865, 20.859], [4.081, 9.688, 16.294], [6.928, 9.543, 22.671], [8.679, 7.141, 20.667], [8.676, 1.892, 20.66], [0.578, 2.18, 16.885], [0.802, 9.58, 14.998], [4.862, 5.602, 9.752], [5.177, 8.396, 22.248], [2.087, 3.729, 17.13], [9.775, 6.69, 15.19], [1.677, 8.397, 22.252], [1.677, 4.619, 20.862], [5.483, 4.597, 12.201], [5.177, 9.866, 20.857], [8.677, 3.142, 22.246], [4.967, 1.95, 17.593], [8.678, 4.616, 20.86], [3.236, 5.919, 19.006], [9.011, 6.526, 17.334], [3.429, 1.85, 22.616], [3.432, 7.101, 22.624], [4.823, 2.156, 14.791], [6.928, 5.73, 21.151], [4.864, 4.598, 17.052], [10.46, 0.699, 13.741], [6.85, 6.847, 17.042], [5.175, 4.618, 20.86], [6.924, 7.102, 22.619], [6.927, 1.85, 22.614], [9.098, 8.505, 16.948], [1.786, 8.246, 17.653], [5.174, 7.143, 20.664], [10.547, 3.372, 18.635], [5.175, 1.892, 20.66], [10.424, 1.849, 22.619], [1.677, 9.867, 20.859], [3.427, 0.481, 21.145], [1.674, 7.145, 20.67], [8.531, 4.581, 17.06], [8.486, -0.067, 17.194], [8.679, 8.395, 22.25], [9.032, 8.581, 14.696], [3.426, 9.543, 22.672], [1.674, 1.894, 20.662], [5.176, 3.142, 22.246], [10.429, 9.542, 22.675], [10.425, 7.1, 22.628], [3.02, 8.192, 19.028], [10.427, 5.732, 21.154], [1.406, 4.985, 18.43], [1.676, 3.145, 22.248], [6.929, 0.479, 21.144], [3.426, 5.733, 21.152], [5.624, 8.193, 15.897], [3.46, 10.175, 19.018], [8.832, 1.956, 17.288], [7.074, 0.422, 18.923], [1.989, 9.908, 16.472], [5.209, 0.111, 17.96], [5.405, 5.973, 18.208], [6.927, 4.291, 22.674], [7.02, 5.177, 19.113], [0.274, 0.284, 17.542], [10.14, 5.9, 19.032], [2.411, 1.393, 16.418], [10.427, 4.29, 22.676], [3.883, 3.011, 16.337], [3.425, 4.291, 22.676], [10.621, 2.215, 15.009], [8.373, 3.408, 18.659], [0.562, 6.274, 15.512], [1.776, 0.572, 12.952], [8.851, 0.02, 15.186], [2.767, 10.316, 12.476], [4.514, 2.931, 12.973], [6.389, 9.58, 12.252], [6.619, 9.845, 16.687], [2.722, 9.026, 12.054], [9.835, 9.28, 12.885], [0.558, 5.876, 16.825]]}, "run_times": ["melt and quench of 2 cells with the learned potential PET-MAD, 64 runs (156 atoms): 2,902 to 4,770 s each on 4 vCPUs (AMD EPYC).", "r²SCAN relaxation, 127 runs (156 atoms): 248 to 3,036 s each on 16 vCPUs (AMD EPYC, Intel Xeon).", "HSE06 single point, 4 runs (156 atoms): 382 to 562 s each on 16 vCPUs (AMD EPYC)."]}